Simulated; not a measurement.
{"formula": "Zn2V3O8", "space_group": "C2/m", "property": "pair of antisites", "of": {"defect": "V and Zn on each other's sites", "charge": 0}, "method": {"name": "r²SCAN+U (U = 1 eV on V) supercell, relaxed in a fixed cell", "program": "dft", "known_error": "It wasn't checked against measurement; in our tests larger cells changed it by up to 0.52 eV, and may change it by more where the two atoms aren't neighbours or leave their sites."}, "notes": ["Two nearby atoms of unlike elements, from among V and Zn, were exchanged in an antiferromagnetic supercell of 104 atoms that repeats every 10.4 Å, and all atoms were relaxed in the fixed cell.", "Only the neutral defect was calculated, though in a crystal with a gap a charged one may cost less.", "An element's sites are numbered in the order in which the structure lists them.", "The remaining notes are on the crystal's structure and ground state.", "r²SCAN+U can choose the wrong magnetic order, or give one to a crystal that really has none.", "A U can give moments to a compound with one d electron that really has none, as it does the metal SrVO₃, and VO₂, whose ions really pair."], "caution": "Some of these results are doubtful; see the notes after them.", "values": {"energy_to_exchange_two_nearby_atoms_eV": 1.04}, "structure": {"cell": {"a": 9.859, "b": 5.848, "c": 4.905, "beta": 102.15}, "sites": [["Zn", "4i", 0.2892, 0, 0.9081], ["V", "2a", 0, 0, 0], ["V", "4h", 0, 0.2655, 0.5], ["O", "4i", 0.0997, 0, 0.356], ["O", "4i", 0.3948, 0, 0.6152], ["O", "8j", 0.1189, 0.2281, 0.8552]], "relaxed_in": "r²SCAN+U (U = 1 eV on V)", "starting_structure": "a calculated one from the Alexandria database"}, "ground_state": {"method": "r²SCAN+U", "program": "dft", "energy_above_hull_meV_per_atom": 46, "magnetic_order": "antiferromagnetic"}, "notes_on_the_results": {"notes": ["The cheapest pair is V2–Zn (3.46 Å), whose exchange takes 1.04 eV.", "The mean distance to the atoms that were nearest to each site goes from 1.94 to 2.09 Å with Zn on V2's site (6 O, which end at 1.96 to 2.20 Å) and from 2.06 to 1.92 Å with V on Zn's site (5 O, which end at 1.67 to 2.02 Å).", "The exchanged atoms' moments: V +0.7 μB, against +0.8 on its own site. Each is counted in a sphere whose size follows the atom's shortest bond, so part of a change can come from that. The crystal's gap in r²SCAN+U is 1.09 eV, and the swap leaves no level deep in it, and no free electrons or holes. Its filled levels lie up to about 0.2 eV above the valence band.", "With a U, electrons can settle in several states. Those beside the swap weren't fully searched, and no start moved an electron between atoms, so a lower state may have been missed.", "A learned potential (PET-OMat) gave DFT its first guesses, and found no other low minimum by pushing the atoms around this pair, leaving aside any in which it goes back. Also relaxed: V2–Zn (3.48 Å), 0.14 eV higher; V1–Zn (2.98 Å), 0.29 eV higher.", "The remaining notes are on the crystal's structure and ground state.", "Another structure of this formula, one from the Materials Project in space group P31c, lies 18 meV per atom below the crystal."]}, "run_times": {"this_property": ["The learned potential PET-OMat, relaxations of a supercell with an antisite pair (104 atoms, 3 defect positions): 94 s on 16 vCPUs (AMD EPYC).", "r²SCAN+U relaxation in a fixed cell, 4 runs (104 atoms, 8 k-points, spin-polarised): from 2.8 min (6 steps) to 7.7 min (9 steps) on 16 vCPUs (AMD EPYC), summing to 20 min.", "r²SCAN+U single point, 8 runs (spin-polarised): from 9 s (26 atoms, 32 k-points) to 4.0 min (104 atoms, 18 k-points) on 16 vCPUs (AMD EPYC), summing to 16 min.", "Together these used 9.8 vCPU-hours.", "Its runs, timed or not, include those on the perfect crystal."]}}